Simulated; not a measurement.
{"formula": "Zn5Ga4Al2", "space_group": "C2/m", "property": "plasma frequency and Fermi velocity", "method": {"name": "r²SCAN", "program": "The DFT code and BoltzTraP2 26.3.1", "known_error": "In our tests on 28 metals, its plasma frequencies missed the measured ones by 13% in the median and were mostly too high, most of all in the magnets Fe and FeSn, at 1.7 and 2.6 times the measured."}, "notes": ["BoltzTraP2 interpolated the bands from 2665 irreducible k-points. The sums over the Fermi surface are at 300 K, without spin–orbit coupling. The plasma frequency is Drude's, unscreened. All electrons are taken to have one mean free path λ, which isn't calculated. Correlations that make electrons heavier are left out."], "structure": {"cell": {"a": 21.301, "b": 2.728, "c": 6.216, "beta": 93.47}, "sites": [["Zn", "2a", 0, 0, 0], ["Zn", "4i", 0.2724, 0, 0.6704], ["Zn", "4i", 0.3043, 0, 0.0817], ["Ga", "4i", 0.396, 0, 0.8199], ["Ga", "4i", 0.4614, 0, 0.3373], ["Al", "4i", 0.1434, 0, 0.5691]], "relaxed_in": "r²SCAN", "starting_structure": "a calculated one from the Alexandria database"}, "values": {"plasma_frequency_eV": 6.95, "rms_fermi_velocity_1e5_m_per_s": 10.0, "resistivity_times_mean_free_path_1e-16_ohm_m2": 11.0, "lowest_plasma_frequency_eV": 6.11, "highest_plasma_frequency_eV": 7.48, "resistivity_times_mean_free_path_along_best_axis_1e-16_ohm_m2": 9.98, "resistivity_times_mean_free_path_along_worst_axis_1e-16_ohm_m2": 13.7}, "ground_state": {"method": "r²SCAN", "program": "dft", "energy_above_hull_meV_per_atom": 57, "magnetic_order": "none"}, "notes_on_the_results": {"notes": ["The plasma frequency is 7.48 eV at 6° from a, 7.18 along b and 6.11 at 6° from the normal to the ab plane, with a root mean square of 6.95. On their own k-mesh, these sums have 0.30 states per eV and atom at the Fermi level.", "The resistivity times λ is 9.98 × 10⁻¹⁶ Ω m² along b, 10.0 at 6° from a and 13.7 at 6° from the normal to the ab plane, with a harmonic mean of 11.0."]}, "run_times": {"this_property": ["r²SCAN single point with band energies, 9 runs (11 atoms, 320 k-points): from 12 s (bands at 138 k-points) to 38 s (bands at 888 k-points) on 16 vCPUs (AMD EPYC), summing to 3.9 min.", "BoltzTraP2, band interpolation and Boltzmann transport, 4 runs (11 atoms, 8 bands): from 17 s (388 irreducible k-points) to 58 s (2,665 irreducible k-points) on 4 vCPUs (AMD EPYC), summing to 2.0 min.", "Together these used 70 vCPU-minutes."]}}